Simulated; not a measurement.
{"formula": "Ca10Al3Ti4Ta3Si10O50", "space_group": "P-1", "property": "relaxed structure and formation energy", "method": {"name": "r²SCAN", "program": "dft", "known_error": "On oxides and halides in our tests, it missed measured formation enthalpies by 0.07 eV per atom and volumes by 1% on average. Its competing phases and elements may have used any of our builds. Put on one zero, their energies agreed within 0.13 meV per atom in nine of ten, but about one magnetic run in fifty ended in another state."}, "notes": ["A learned potential took the relaxation's first steps, and DFT finished it. No distortion of lower symmetry was looked for, except any that an order of spins or orbitals brings, so the crystal may be unstable against one.", "The values with spin–orbit coupling rest on a further run, with no atom moved. All the others leave it out.", "The hull is built from a list of measured and predicted phases of these elements, in the same method. Most of those were relaxed by a learned potential and then loosely by DFT, which in a few left the potential's cell as it was.", "In our tests the cohesive energies of 22 transition metals missed by 0.4 eV per atom on average, and a compound carries its elements' errors in proportion.", "A label such as Ca1 counts that element's sites, in the structure's order.", "Our list of phases has no other structure of this formula, so none was compared.", "The relaxed crystal is itself among the listed phases, one from the Materials Project.", "In a wide-gap oxide of Ti, V, Nb, Ta, Mo or W, the gap in r²SCAN is typically 0 to 15% below the measured edge of absorption, by our tests."], "caution": "Some of these results are doubtful; see the notes after them.", "values": {"formation_energy_eV_per_atom": -3.294, "energy_above_hull_meV_per_atom": 3, "cohesive_energy_eV_per_atom": 6.58, "band_gap_eV": 3.41, "density_g_per_cm3": 4.16, "volume_Å3_per_atom": 11.46, "magnetic_order": "none", "formation_energy_with_spin_orbit_eV_per_atom": -3.294, "band_gap_with_spin_orbit_eV": 3.41, "dimensions_of_bonding": 3, "is_polar": false, "nearest_neighbours_Å": {"Si–O": 1.62, "Al–O": 1.82, "Ti–O": 1.85, "Ta–O": 1.9, "Ca–O": 2.26}, "neighbours": {"Ca1 and Ca5": "8 O at 2.26 to 3.00 Å [2 more O at 3.44 to 3.49 Å]", "Ca2": "8 O (6 at 2.26 to 2.46 and 2 at 2.78 to 2.97 Å) [2 more O at 3.44 to 3.48 Å]", "Ca3 and Ca4": "8 O (7 at 2.26 to 2.65 and 1 at 3.10 to 3.15 Å) and 1 Si at 3.03 to 3.05 Å [1 more O at 3.27 to 3.31 Å]", "Al1 and Al2": "6 O at 1.82 to 1.98 Å [AlO₆ octahedron]", "Ti1 and Ti2": "6 O at 1.85 to 2.04 Å [TiO₆ octahedron, angles 87 to 93°]", "Ta1 and Ta2": "6 O at 1.90 to 2.04 Å [TaO₆ octahedron]", "Si1, Si2, Si3, Si4 and Si5": "4 O at 1.62 to 1.66 Å [SiO₄ tetrahedron, angles 103 to 114°]", "O1, O9, O21 and O22": "1 Si at 1.63 to 1.64 Å, 1 Ti at 2.00 to 2.04 Å (Si–O–Ti 125 to 128°) and 2 Ca at 2.40 to 2.65 Å", "O2": "1 Si at 1.65 Å, 1 Ta at 2.04 Å (Si–O–Ta 128°) and 2 Ca at 2.46 and 2.77 Å", "O3 and O23": "1 Si at 1.63 to 1.64 Å, 1 Ti at 1.98 to 2.00 Å (Si–O–Ti 140 to 142°) and 2 Ca (1 at 2.42 to 2.43 and 1 at 3.10 to 3.15 Å)", "O4, O17 and O25": "1 Al at 1.82 Å, 1 Ta at 1.90 Å (Al–O–Ta 142 to 143°) and 1 Ca at 2.26 to 2.27 Å", "O5 and O16": "1 Si at 1.63 to 1.64 Å, 1 Ti at 1.96 to 2.00 Å (Si–O–Ti 142 to 143°) and 1 Ca at 2.39 Å", "O6, O14 and O24": "1 Si at 1.64 to 1.65 Å, 1 Ta at 2.00 to 2.02 Å (Si–O–Ta 142 to 143°) and 1 Ca at 2.44 Å", "O7 and O15": "2 Ti at 1.85 to 1.88 Å (141 to 142° apart) and 1 Ca at 2.26 Å", "O8, O13 and O18": "1 Si at 1.62 Å, 1 Al at 1.96 to 1.97 Å (Si–O–Al 141 to 142°) and 2 Ca (1 at 2.40 to 2.42 and 1 at 2.97 to 3.00 Å)", "O10, O11 and O20": "1 Si at 1.63 Å, 1 Al at 1.97 to 1.98 Å (Si–O–Al 127 to 128°) and 2 Ca at 2.38 to 2.46 Å", "O12 and O19": "1 Si at 1.65 to 1.66 Å, 1 Ta at 2.02 to 2.03 Å (Si–O–Ta 129°) and 2 Ca at 2.49 to 2.78 Å"}, "shortest_distances_of_other_pairs_Å": {"Al–Si": 3.23, "Ca–Al": 3.25, "Ti–Si": 3.26, "Ta–Si": 3.32, "Ca–Ti": 3.35, "Ca–Ta": 3.43, "Ti–Ti": 3.51, "Al–Ta": 3.51, "Ca–Ca": 3.7, "Si–Si": 3.78}, "lowest_mixture_of_other_formulas": [{"formula": "CaTiSiO5", "space_group": "P2_1/c", "share_of_atoms": 0.4, "formation_energy_eV_per_atom": -3.323, "structure_is_from": "the Materials Project"}, {"formula": "Ca3Al2Si3O12", "space_group": "Ia-3d", "share_of_atoms": 0.375, "formation_energy_eV_per_atom": -3.313, "structure_is_from": "the Materials Project"}, {"formula": "CaTa2O6", "space_group": "Pnma", "share_of_atoms": 0.169, "formation_energy_eV_per_atom": -3.29, "structure_is_from": "the Materials Project"}, {"formula": "SiO2", "space_group": "P3_221", "share_of_atoms": 0.056, "formation_energy_eV_per_atom": -3.021, "structure_is_from": "the Materials Project"}], "energy_above_that_mixture_meV_per_atom": 3}, "structure": {"cell": {"a": 5.409, "b": 7.037, "c": 24.905, "alpha": 84.65, "beta": 86.01, "gamma": 76.53}, "sites": [["Ca", "2i", 0.058, 0.9152, 0.1326], ["Ca", "2i", 0.1425, 0.4835, 0.266], ["Ca", "2i", 0.2638, 0.2863, 0.5348], ["Ca", "2i", 0.3363, 0.9059, 0.667], ["Ca", "2i", 0.457, 0.7134, 0.9324], ["Al", "1a", 0, 0, 0], ["Al", "2i", 0.3977, 0.8005, 0.7995], ["Ti", "2i", 0.1988, 0.9034, 0.3991], ["Ti", "2i", 0.2006, 0.401, 0.401], ["Ta", "1c", 0, 0.5, 0], ["Ta", "2i", 0.4009, 0.2988, 0.8005], ["Si", "2i", 0.0508, 0.3781, 0.1376], ["Si", "2i", 0.1523, 0.0199, 0.2634], ["Si", "2i", 0.2451, 0.788, 0.5357], ["Si", "2i", 0.353, 0.4145, 0.663], ["Si", "2i", 0.4495, 0.1774, 0.9378], ["O", "2i", 0.0316, 0.6565, 0.5364], ["O", "2i", 0.0402, 0.4384, 0.8234], ["O", "2i", 0.0839, 0.5656, 0.6486], ["O", "2i", 0.1003, 0.7423, 0.9872], ["O", "2i", 0.0992, 0.9213, 0.3241], ["O", "2i", 0.1057, 0.4758, 0.0765], ["O", "2i", 0.1016, 0.664, 0.4135], ["O", "2i", 0.117, 0.833, 0.7516], ["O", "2i", 0.158, 0.9615, 0.5772], ["O", "2i", 0.1715, 0.7432, 0.862], ["O", "2i", 0.2268, 0.0568, 0.9378], ["O", "2i", 0.2423, 0.8387, 0.2232], ["O", "2i", 0.2815, 0.9696, 0.0478], ["O", "2i", 0.2926, 0.3203, 0.7239], ["O", "2i", 0.3014, 0.1376, 0.3862], ["O", "2i", 0.3009, 0.8853, 0.4754], ["O", "2i", 0.2991, 0.0573, 0.8132], ["O", "2i", 0.3201, 0.2321, 0.1522], ["O", "2i", 0.3591, 0.3607, 0.9768], ["O", "2i", 0.3744, 0.1423, 0.2622], ["O", "2i", 0.4318, 0.4568, 0.3367], ["O", "2i", 0.4406, 0.2371, 0.6232], ["O", "2i", 0.4841, 0.3626, 0.4498], ["O", "2i", 0.4946, 0.724, 0.1232], ["O", "2i", 0.4971, 0.5425, 0.787]], "relaxed_in": "r²SCAN", "before_relaxation": {"source": "a calculated one from the Materials Project", "space_group": "P-1", "cell": {"a": 5.48, "b": 7.13, "c": 25.183, "alpha": 84.5, "beta": 85.78, "gamma": 76.03}, "sites": [["Ca", "2i", 0.0528, 0.9111, 0.1325], ["Ca", "2i", 0.1451, 0.4901, 0.2667], ["Ca", "2i", 0.2621, 0.2827, 0.5349], ["Ca", "2i", 0.3417, 0.9101, 0.6669], ["Ca", "2i", 0.4537, 0.709, 0.932], ["Al", "1a", 0, 0, 0], ["Al", "2i", 0.4009, 0.8006, 0.7993], ["Ti", "2i", 0.1964, 0.9008, 0.3991], ["Ti", "2i", 0.2003, 0.3979, 0.4012], ["Ta", "1c", 0, 0.5, 0], ["Ta", "2i", 0.4024, 0.2989, 0.8004], ["Si", "2i", 0.0513, 0.3773, 0.1377], ["Si", "2i", 0.1472, 0.0209, 0.2635], ["Si", "2i", 0.2465, 0.7884, 0.5355], ["Si", "2i", 0.3532, 0.4152, 0.6628], ["Si", "2i", 0.4523, 0.1767, 0.9377], ["O", "2i", 0.036, 0.6559, 0.5367], ["O", "2i", 0.042, 0.4393, 0.8232], ["O", "2i", 0.0805, 0.5616, 0.6489], ["O", "2i", 0.0983, 0.7418, 0.9873], ["O", "2i", 0.0983, 0.9211, 0.3243], ["O", "2i", 0.1029, 0.4755, 0.0765], ["O", "2i", 0.1032, 0.6638, 0.4136], ["O", "2i", 0.1268, 0.8385, 0.7508], ["O", "2i", 0.1598, 0.9622, 0.5769], ["O", "2i", 0.1668, 0.7461, 0.8614], ["O", "2i", 0.2339, 0.0536, 0.9382], ["O", "2i", 0.2406, 0.8394, 0.2234], ["O", "2i", 0.2746, 0.965, 0.0485], ["O", "2i", 0.2964, 0.3208, 0.7239], ["O", "2i", 0.2967, 0.1375, 0.3862], ["O", "2i", 0.2999, 0.8854, 0.4751], ["O", "2i", 0.3037, 0.0578, 0.8131], ["O", "2i", 0.3246, 0.2364, 0.1517], ["O", "2i", 0.3591, 0.3599, 0.9768], ["O", "2i", 0.3644, 0.1461, 0.2619], ["O", "2i", 0.4357, 0.4541, 0.3375], ["O", "2i", 0.4419, 0.2374, 0.6231], ["O", "2i", 0.4796, 0.3586, 0.4504], ["O", "2i", 0.4955, 0.7241, 0.1234], ["O", "2i", 0.4974, 0.542, 0.7869]]}}, "notes_on_the_results": {"notes": ["Through its 8 O, each Ca shares edges with 3 Ca, 0 to 2 Al, 0 to 4 Ti, 0 to 2 Ta and 2 Si, and corners with 0 to 1 Al, 0 to 1 Ti and 3 Si. Through its 6 O, each Al shares edges with 4 Ca, and corners with 2 Ca, 2 Ta and 4 Si. Through its 6 O, Ti1 shares edges with 4 Ca, and corners with 2 Ti (Ti–O–Ti 141 to 142°) and 4 Si. Through its 6 O, Ti2 shares edges with 4 Ca, and corners with 2 Ca, 2 Ti (Ti–O–Ti 141 to 142°) and 4 Si. Through its 6 O, each Ta shares edges with 4 Ca, and corners with 2 Al and 4 Si. Through its 4 O, each Si shares edges with 2 Ca, and corners with 3 Ca, 0 to 2 Al, 0 to 4 Ti and 0 to 2 Ta.", "The formation energy is relative to fcc Ca, fcc Al, ω-Ti (lower in r²SCAN than its usual form), bcc Ta, diamond Si and O₂ molecules.", "No moments survive from a start with parallel spins.", "Whether the band gap is direct is left open, since the calculated cell is nearly 5 copies of a smaller one, whose bands it folds together."]}, "run_times": {"relaxation_and_ground_state": ["The learned potential PET-MAD, first guess at the structure, which DFT may not use (80 atoms): 56 s on 4 vCPUs (AMD EPYC).", "r²SCAN single point, 2 runs (80 atoms): 30 s (12 k-points) and 1.8 min (18 k-points, spin-polarised) on 4 vCPUs.", "r²SCAN single point (80 atoms, 48 k-points): 5 s on one H100 GPU.", "r²SCAN relaxation (80 atoms, 18 k-points, 6 steps): 7 s on one H100 GPU.", "r²SCAN single point with band energies, 2 runs (80 atoms, 18 k-points): 22 s (bands at 15 k-points) and 77 s (bands at 73 k-points) on 16 vCPUs (AMD EPYC).", "r²SCAN single point with band energies (80 atoms, 18 k-points, bands at 44 k-points): 5 s on one H100 GPU.", "r²SCAN+SOC single point with band energies (80 atoms, 12 k-points, bands at 13 k-points): 69 s on 16 vCPUs (AMD EPYC).", "Together these used 58 vCPU-minutes and 16 s of an H100."]}}